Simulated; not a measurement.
{"formula": "La4AsSe3", "space_group": "Pm-3m", "property": "Bader charges", "method": {"name": "r²SCAN+rVV10, with Bader's analysis of the density", "program": "our DFT code", "known_error": "In our tests on over 100 crystals, our DFT code's and VASP's mean charges of an element differed by 0.01 e in the median, and by about 0.3 e at most, in perchlorates, where our DFT code's match a calculation with all the electrons."}, "notes": ["A Bader charge is not an oxidation state: in a salt it's usually smaller, and in an alloy it also counts how the atoms share the space.", "Our own script averages the atoms' charges, and gives any maximum of the density on a bond between two like atoms of a non-metal or metalloid to those atoms.", "Electrons between the atoms, as in an electride, count as an atom's unless the density has a maximum there."], "structure": {"cell": {"a": 6.102}, "sites": [["La", "1a", 0, 0, 0], ["La", "3c", 0, 0.5, 0.5], ["As", "1b", 0.5, 0.5, 0.5], ["Se", "3d", 0.5, 0, 0]], "relaxed_in": "r²SCAN+rVV10", "starting_structure": "a calculated one from the Alexandria database"}, "values": {"mean_charges_e": {"La": 1.58, "As": -1.81, "Se": -1.5}, "mean_basin_volumes_Å3": {"La": 23.3, "As": 35.4, "Se": 32.8}}, "ground_state": {"method": "r²SCAN+rVV10", "program": "our DFT code", "energy_above_hull_meV_per_atom": 0, "magnetic_order": "none"}, "run_times": {"this_property": ["Our DFT code, r²SCAN+rVV10 single point with Bader charges (8 atoms, 500 k-points): 27 s on 4 vCPUs (Intel Xeon)."]}}